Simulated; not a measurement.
{"formula": "LiBr", "space_group": "Fm-3m", "property": "relaxed structure and ground state", "method": {"name": "r²SCAN+rVV10", "program": "dft", "in_general": "The crystal is relaxed with density functional theory in a plane-wave PAW code, using r²SCAN+rVV10, with spin. That is r²SCAN, a meta-GGA functional, with the nonlocal rVV10 term for dispersion forces. DFT starts from a learned potential's guess (PET-MAD or PET-OMat) where that lies near the starting structure, and from the starting structure too where the guess goes far. A few collinear magnetic orders are tried wherever a moment survives, and the relaxation keeps the starting symmetry unless such an order lowers it. All this is at 0 K, for perfectly ordered crystals, without zero-point energy, spin–orbit coupling or a Hubbard U."}, "values": {"volume_Å3_per_atom": 20.11, "density_g_per_cm3": 3.59, "formation_energy_eV_per_atom": -1.736, "cohesive_energy_eV_per_atom": 3.29, "band_gap_eV": 5.92, "least_direct_gap_eV": 5.92, "magnetic_order": "none"}, "structure": {"cell": {"a": 5.438}, "sites": [["Li", "4a", 0, 0, 0], ["Br", "4b", 0.5, 0.5, 0.5]], "relaxed_in": "r²SCAN+rVV10", "starting_structure": "a measured one from the Crystallography Open Database", "before_relaxation": {"space_group": "Fm-3m", "cell": {"a": 5.501}, "sites": [["Li", "4a", 0, 0, 0], ["Br", "4b", 0.5, 0.5, 0.5]]}}, "measured": ["Measured at an unlisted temperature: a = 5.501 Å (Wyckoff, Crystal Structures, volume 1, 1963; COD 9008664). The relaxed volume is 3.4% smaller."], "notes_on_the_results": {"notes": ["Relaxed LiBr: space group Fm-3m, 2 atoms in the primitive cell, 20.11 Å³ per atom, 3.59 g/cm³", "Neighbours: Li has 6 Br at 2.72 Å [LiBr₆ octahedron]. Br has 6 Li at 2.72 Å. The shortest Li–Li distance is 3.85 Å.", "Formation energy: −1.736 eV per atom, from bcc Li (space group Im-3m) and solid Br₂ (space group Cmce).", "Magnetism: no moments survive from a start with parallel spins.", "Band gap (r²SCAN+rVV10): 5.92 eV, direct, at Γ. The valence bands are as high at a point near k = (0.12, 0.12, 0), to within 0.01 eV. Here k is in the reciprocal axes of the conventional cell."]}, "run_times": {"this_calculation": ["r²SCAN+rVV10 single point, 2 runs (2 atoms): 1 s (1,024 k-points) and 2 s (6×6×6 k-mesh, spin-polarised) on 4 vCPUs (Intel Xeon).", "r²SCAN+rVV10 relaxation (2 atoms, 6×6×6 k-mesh, 3 steps): 2 s on 4 vCPUs (Intel Xeon).", "r²SCAN+rVV10 single point with band energies, 2 runs (2 atoms, 6×6×6 k-mesh): 1 s (bands at 69 k-points) and 1 s (bands at 9 k-points) on 4 vCPUs (Intel Xeon).", "Together these used 28 vCPU-seconds."]}}